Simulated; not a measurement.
{"step": "Al(dmap)I* → AlI* + dmap*", "abbreviations": {"dmap": "1-dimethylamino-2-propoxide, C5H12NO"}, "face": "Ni₂Al₃(10-11)", "about": "Part of a network of reactions for the thermal atomic layer deposition of Ni2Al3 on itself. The slab was cut from the crystal at rev-vdW-DF2's lattice (a = 4.023, c = 4.895 Å), and is 8.5 Å thick, with its lowest 56% of atoms held and Al outermost. In rev-vdW-DF2 it had the lowest surface energy of 27 endings of 9 low-index faces that aren't polar, each in its smallest cell, at chemical potentials midway between those of the film's equilibria with its two neighbouring solids. In rev-vdW-DF2's tests of this slab with Cl, CO and an adatom, a finer k-mesh than the energies' moved an energy of adsorption by up to 0.01 eV (0.9%), a wider cell (where the site was the same) by 0.01 eV (0.9%), and more held layers by 0.04 eV (2.9%), where the percentages are of those energies' mean size.", "method": "Plane-wave PAW DFT in our DFT code. rev-vdW-DF2 made the structures and vibrations, from starts that learned potentials proposed, and r²SCAN+rVV10, optB88-vdW and RPBE are single points on those structures. optB88-vdW is close kin to rev-vdW-DF2, so their agreement shows little, and RPBE has no dispersion, so it binds large fragments too weakly. A star marks what is adsorbed. Each fragment is alone in its cell on a clean face, where a film that grows is crowded and rough. Energies are electronic, with no zero-point energy unless they say so. The slab is Al60Ni30, with its lowest 50 atoms held, in a cell of 1.21 nm² by 27.5 Å, with a dipole correction. Its k-mesh is 2×2 shifted for structures and 3×3 for energies, which are extrapolated from a Gaussian smearing of 0.2 eV. Each energy had a search for lower electronic states. rev-vdW-DF2's also tested for a magnet, and the other methods have spin only where it found one. Wavenumbers are with the slab held still, so by the reduced mass the stretch of a bond to one of its atoms is too low, by up to about half where that atom is much the lighter. Reactants and products are each at their lowest found, and apart, from runs that aren't among those timed here. Atoms count as bonded within 1.22 times the sum of their covalent radii plus 0.1 Å, and hollows of different stacking aren't told apart.", "search": "The learned potential PET-MAD began 32 scans, and refined the lowest, which it also tried at 24 other places. Another learned potential climbed from 32 copies of the lowest tops. DFT tried 2 of the lowest paths, and a lower one may exist. Moves between sites and conformers are taken to be faster than the step. One calculator jumped between all these structures, which is the likely cause of any warning on its trajectory's energy.", "known_errors": ["Against 15 barriers of small molecules on Ru, Rh, Ir and NiAl, derived from measurements (three are those of functionals that match molecular beams, one of them RPBE), the mean absolute error was 0.41 eV (46% of the mean size) in rev-vdW-DF2, 0.50 (55%) in r²SCAN+rVV10, 0.35 (39%) in optB88-vdW and 0.16 (18%) in RPBE. On average rev-vdW-DF2 put the 7 from the gas 0.56 eV (77%) too low, the 5 splittings on the surface 0.29 eV (31%) too low and the 3 recombinations 0.28 eV (22%) too high. In rev-vdW-DF2, 29 differences between them of over 0.2 eV (0.87 on average) were 58% off, and 86% had the right sign. So rev-vdW-DF2 missed our pass mark (0.2 eV and 25%, with differences under 50% off and 85% right in sign). RPBE met it. Trends between faces are barely tested. No measured case had a halogen, a precursor or a large ligand, or was on Mo or a silicide.", "In all 26 whole reactions that were checked against tabulated enthalpies (of metal halides, carbonyls and RuO₄), all four methods put the way from the gaseous precursor to the film too far uphill, by a mean 1.6 to 1.9 eV a molecule (47% to 57% of the mean size). Their spread doesn't show this error, and how it's shared among the steps is unknown.", "A random 162 steps were searched again on PET-MAD alone, about three times as hard and from another seed. In rev-vdW-DF2 its top was over 0.1 eV lower (about 14% of a typical barrier) in 24, and that much higher in 11. Only 10 of the lower ones were converged saddles that lead to the products, and those were at most 0.5 eV lower.", "As a test of the program alone, VASP made r²SCAN+rVV10 single points on the same structures for 1099 steps of smaller fragments without spin. Its barriers differed from our DFT code's by a mean 0.004 eV (0.6% of their mean size), and by at most 0.03."], "outcome": "The top is a saddle that was converged on DFT's forces, with a negative curvature along its mode. DFT relaxations from its two sides gave the structures before and after it. Those could stop at 0.05 eV/Å, so either may be a shelf and no true minimum. It's the highest point of a path of several stages, not all of which DFT followed. The reactants are still whole on both sides of this saddle, so it only changes how they're bound. A further search went on from there towards the products, and its top lies 0.17 eV lower in rev-vdW-DF2.", "top_above_the_reactants_eV": {"r²SCAN+rVV10": 0.99, "optB88-vdW": 0.91, "RPBE": 0.74}, "reaction_energy_eV": {"rev-vdW-DF2": 0.01, "r²SCAN+rVV10": 0.03, "optB88-vdW": 0.04, "RPBE": -0.24, "range": "0.28 eV, of values near zero (0.03 eV without RPBE)", "signs": "differ, but only by RPBE's"}, "rates": {"about": "By transition-state theory, at kT/h over the highest in free energy of the top and the two sides, with no tunnelling, diffusion or count of equivalent paths. Where two fragments meet, a constant is per site, and is to be multiplied by both coverages. The adsorbate's atoms vibrate harmonically on a rigid slab, with imaginary modes and those under 50 cm⁻¹ raised to that, which understates the entropy of what is loosely bound.", "°C": [200, 300, 400], "forward": {"rev-vdW-DF2_zero_point_change_to_the_top_eV": -0.05, "rev-vdW-DF2_prefactor_over_the_top_at_300_°C_per_s": "8.4e+12", "log10_rate_constant_per_s": {"rev-vdW-DF2": [3.6, 5.2, 6.4], "r²SCAN+rVV10": [2.8, 4.6, 5.9], "optB88-vdW": [3.7, 5.3, 6.5], "RPBE": [5.5, 6.8, 7.8], "range": [2.7, 2.2, 1.9], "range_without_RPBE": [0.9, 0.7, 0.6]}}, "backward": {"rev-vdW-DF2_zero_point_change_to_the_top_eV": -0.03, "rev-vdW-DF2_prefactor_over_the_top_at_300_°C_per_s": "1.5e+13", "log10_rate_constant_per_s": {"rev-vdW-DF2": [3.7, 5.4, 6.6], "r²SCAN+rVV10": [3.2, 5.0, 6.2], "optB88-vdW": [4.2, 5.8, 6.9], "RPBE": [3.0, 4.8, 6.1], "range": [1.2, 1.0, 0.8], "range_without_RPBE": [1.0, 0.8, 0.7]}}}, "in_rev-vdW-DF2": {"apart": {"Al(dmap)I*": "Al to 2 Al; O to 1 Al; I to 1 Al", "AlI*": "Al to 4 Al", "dmap*": "O to 2 Al; N to 1 Al"}, "along_the_path": {"before": {"eV_against_the_top_on_the_structures_mesh": -0.71, "parting_Al1–O8_Å": 1.89, "bonded": "Al to 2 Al; O to 1 Al"}, "top": {"eV_against_the_top_on_the_structures_mesh": 0.0, "parting_Al1–O8_Å": 1.88, "bonded": "Al to 3 Al; O to 1 Al"}, "after": {"eV_against_the_top_on_the_structures_mesh": -0.09, "parting_Al1–O8_Å": 1.9, "bonded": "Al to 3 Al; O to 1 Al"}}, "at_the_top": {"bonds_to_the_slab_Å": {"Al1–Al(s)": [2.57, 2.67, 2.99], "O8–Al(s)": [1.91]}, "own_bonds_Å": {"C2–C6": 1.52, "Al1–O8": 1.88, "C6–O8": 1.46, "C6–C9": 1.53, "C9–N12": 1.46, "N12–C13": 1.46, "N12–C17": 1.46, "Al1–I21": 2.58}, "bader_charge_e": -0.82, "bader_charges_e": {"Al1": 0.92, "C2": 0.02, "C6": 0.44, "O8": -1.46, "C9": 0.32, "N12": -0.98, "C13": 0.33, "C17": 0.32, "I21": -0.73}, "work_function_eV": {"clean": 3.87, "with_it": 3.82}, "largest_move_of_a_slab_atom_Å": 0.35, "wavenumbers_cm-1": "58i 22 31 45 58 72 87 111 139 145 156 194 224 237 258 293 305 345 388 417 422 475 501 575 814 832 898 909 1022 1029 1036 1074 1081 1108 1139 1188 1251 1269 1293 1316 1354 1363 1390 1414 1421 1427 1430 1439 1439 1448 1455 2832 2838 2851 2858 2936 2949 2971 2973 3003 3005 3015 3016", "structure_Å": "Al1 0.00 0.00 2.11; C2 -3.37 1.45 3.54; H3 -4.20 1.28 4.25; H4 -2.55 1.96 4.06; H5 -3.74 2.10 2.73; C6 -2.89 0.12 2.98; H7 -3.71 -0.39 2.44; O8 -1.84 0.35 1.99; C9 -2.36 -0.79 4.09; H10 -1.52 -0.28 4.59; H11 -3.16 -0.91 4.85; N12 -1.89 -2.09 3.59; C13 -0.85 -2.67 4.43; H14 -1.22 -2.93 5.44; H15 -0.01 -1.97 4.53; H16 -0.48 -3.59 3.95; C17 -3.00 -3.02 3.45; H18 -3.79 -2.60 2.81; H19 -2.66 -3.96 2.99; H20 -3.46 -3.26 4.44; I21 0.99 1.18 4.18; Al(s) 0.56 1.40 -0.10; Al(s) -2.12 0.81 0.16; Al(s) 1.17 -1.32 0.23"}}, "run_times": ["a search for a fragment's poses with the learned potential PET-MAD (111 atoms): 1,032 s on 16 vCPUs (Intel Xeon).", "a search for a step's saddles with the learned potential PET-MAD, 2 runs (111 atoms): 1,705 to 2,766 s each on 16 vCPUs (AMD EPYC).", "rev-vdW-DF2 search for a saddle and its ends in our DFT code, with the learned potential PET-MAD choosing the steps, 2 runs (111 atoms): 1,089 to 1,653 s each on 16 vCPUs (AMD EPYC, Intel Xeon).", "rev-vdW-DF2 relaxation of a slab in our DFT code (90 atoms): 31 s on 16 vCPUs (AMD EPYC).", "rev-vdW-DF2 single point on a slab in our DFT code, with a search for lower electronic states, 3 runs (90 to 111 atoms): 22 to 587 s each on 16 vCPUs (AMD EPYC, Intel Xeon).", "r²SCAN+rVV10 single point on a slab in our DFT code, with a search for lower electronic states, 2 runs (90 to 111 atoms): 165 to 209 s each on 16 vCPUs (AMD EPYC, Intel Xeon).", "optB88-vdW single point on a slab in our DFT code, with a search for lower electronic states, 2 runs (90 to 111 atoms): 103 to 123 s each on 16 vCPUs (Intel Xeon).", "RPBE single point on a slab in our DFT code, with a search for lower electronic states, 2 runs (90 to 111 atoms): 87 to 205 s each on 16 vCPUs (Intel Xeon).", "searches for saddles and their ends with a learned potential, and not DFT (111 atoms): 30 s on one shared H100.", "rev-vdW-DF2 force constants of an adsorbate by finite differences in our DFT code, 4 runs (111 atoms): 589 to 1,584 s each on 16 vCPUs (AMD EPYC, Intel Xeon)."]}